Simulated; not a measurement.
{"material": "P4/mcc NbTe₄(110) on P6₃/mmc Ti₂InN(10-10)", "family": "joints between two conductors", "design": {"substrate": "Ti2InN", "film": "NbTe4", "fit": 1}, "method": "One abrupt interface between two stoichiometric slabs in vacuum, at 0 K, with the film strained to the substrate. Indices are on the axes of each space group's standard setting. Each crystal was relaxed beforehand in r²SCAN+rVV10 in VASP. The learned potential PET-MAD ranked its faces and endings, and with D3 chose the arrangement, and but for magnetic metals and some other magnets set the film's thinning and inner displacements and each slab's far face, which DFT holds as they are. r²SCAN+rVV10 in our DFT code (PAW, 480 eV, dipole correction) relaxed up to 6 Å on each side of the interface, and the same atoms of each slab alone, for up to three pairs of endings. The values are those of the pair with the highest work of separation less the cost of its two cuts, which is the potential's less what the bare slabs gain in DFT.", "check_against_measurements": {"summary": "The works were compared with published values for 30 pairs. The 6 pairs of solid elements, whose values rest on estimated surface energies, were 0.27 J/m² off (root mean square), but the 24 of a metal on a carbide, nitride or boride, mostly measured as liquid drops and then raised by 28% (the median by which the solid metals' calculated surface energies exceed their liquids' measured surface tensions), were 1.3 J/m² too high on average, and their differences hardly beat predicting none (1.15 against 1.26 J/m²). The work functions of 41 faces, nearly all of elements, were 0.31 eV off, and 0.11 eV too low on average. Works between other compounds, and the distance, are unchecked. About a fifth of the library was added after this comparison: most of its magnets, ordered alloys and semimetals, every crystal of over 24 atoms, and those with Pr, Nd or a noble gas.", "properties": {"work of separation": {"bar": "missed, with an error in a change of 1.18 J/m², against a bar of 0.45 and 1.44 for predicting no change", "least_change_taken_as_resolved": "1.45 J/m²"}, "contact potential": {"bar": "missed, with an error in a change of 0.41 eV, against a bar of 0.30 and 0.82 for predicting no change", "least_change_taken_as_resolved": "0.45 eV"}}}, "warnings": ["Nothing tests how far the two crystals would react in time, or whether this interface could be grown. Other faces, endings or oxygen contents can give very different values."], "caution": "Some of these results are doubtful; see the notes after them.", "substrate": {"formula": "Ti2InN", "space_group": "P6_3/mmc", "lattice_lengths_A": [3.065, 3.065, 13.999], "face": "(10-10)", "cells_in_the_ending": 1, "outer_planes_before_relaxing": "In, Ti₂ at 0.9 Å, N₂ at 1.8 Å, Ti₂In at 2.7 Å", "on_the_relaxed_bare_face": "each element's outermost atom lies at a depth of 0.0 Å for In, 1.2 Å for Ti and 1.8 Å for N", "bare_work_function_eV": 3.97}, "film": {"formula": "NbTe4", "space_group": "P4/mcc", "lattice_lengths_A": [6.55, 6.55, 6.895], "face": "(110)", "cells_in_the_ending": 1, "outer_planes_before_relaxing": "Te₂, Te₂ at 1.3 Å, Nb₂ at 2.2 Å", "on_the_relaxed_bare_face": "each element's outermost atom lies at a depth of 0.0 Å for Te and 2.4 Å for Nb", "note": "The lattice lengths are the unstrained crystal's, and the bare levels the strained film's.", "bare_work_function_eV": 4.33}, "fit": "2 cells of NbTe₄(110) on 3 of Ti₂InN(10-10), with [1-10] along [1-210], in 128.7 Å² and 180 atoms; the film is strained by +1.5% and −0.7% in the plane and +0.2% along its normal", "values": {"work_of_separation_J_per_m2": 0.89, "shortest_distance_across_A": 2.73, "contact_potential_eV": 0.36}, "standard_errors": {}, "definitions": {"work_of_separation_J_per_m2": "The energy to part the interface into two relaxed slabs, with the film still strained.", "shortest_distance_across_A": "The shortest distance between an atom of the substrate and one of the film.", "contact_potential_eV": "The film's work function less the substrate's, on the bare faces that join."}, "search": ["the learned potential PET-MAD, with D3's dispersion, relaxed 32 placings, and has a work of separation of 1.08 J/m² for this one", "Ti₂InN ends, before relaxing and in one cell of its face, in In, Ti₂ at 0.9 Å, N₂ at 1.8 Å, Ti₂In at 2.7 Å", "NbTe₄ ends, before relaxing and in one cell of its face, in Te₂, Te₂ at 1.3 Å, Nb₂ at 2.2 Å"], "other_endings": [], "bonding": "shortest distance across 2.73 Å (Te–Ti, the film's atom first); contacts within 1.17 times their covalent radii and 0.7 Å of both atoms' shortest: Te–Ti 7.8 per nm² at 2.73–3.05 Å, Te–In 4.7 per nm² at 2.84–3.20 Å", "structure": {"cell_A": [[9.195, 0.0, 0.0], [0.0, 13.999, 0.0], [0.0, 0.0, 43.2]], "symbols": "In Ti Ti N N Ti Ti In Ti Ti In N N Ti Ti In Ti Ti In N N Ti Ti In Ti Ti In N N Ti Ti In Ti Ti In N N Ti Ti In In Ti Ti N N Ti Ti In Ti Ti In N N Ti Ti In Ti Ti In N N Ti Ti In Ti Ti In N N Ti Ti In Ti Ti In N N Ti Ti In In Ti Ti N N Ti Ti In Ti Ti In N N Ti Ti In Ti Ti In N N Ti Ti In Ti Ti In N N Ti Ti In Ti Ti In N N Ti Ti In Te Te Te Te Nb Nb Te Te Te Te Te Te Te Te Nb Nb Te Te Te Te Te Te Te Te Nb Nb Te Te Te Te Te Te Te Te Nb Nb Te Te Te Te Te Te Te Te Nb Nb Te Te Te Te Te Te Te Te Nb Nb Te Te Te Te", "substrate_atoms": 120, "positions_from_the_learned_potential_A": [[3.07, 10.5, 7.2], [1.53, 8.13, 8.42], [1.54, 12.87, 8.42], [0.0, 13.99, 9.09], [9.19, 7.0, 9.1], [1.53, 5.96, 10.04], [1.53, 1.03, 10.04], [1.53, 10.5, 9.97], [9.19, 8.12, 10.95], [0.0, 12.87, 10.95], [0.0, 3.5, 10.57], [1.53, 0.02, 11.81], [1.53, 6.98, 11.81], [3.07, 5.87, 12.68], [3.06, 1.13, 12.68], [3.06, 10.5, 12.63], [1.53, 8.12, 13.53], [1.53, 12.88, 13.53], [1.53, 3.5, 13.53], [0.0, 0.0, 14.42], [0.0, 7.0, 14.42], [1.53, 5.88, 15.3], [1.53, 1.12, 15.3], [1.53, 10.5, 15.3], [9.19, 8.12, 16.18], [9.19, 12.88, 16.18], [0.01, 3.5, 16.2], [1.53, 0.0, 17.04], [1.52, 6.99, 17.04], [3.06, 5.86, 17.93], [3.07, 1.15, 17.93], [3.08, 10.51, 18.34], [1.54, 8.03, 18.8], [1.56, 12.97, 18.81], [1.53, 3.53, 18.94], [0.02, 13.99, 19.67], [9.19, 7.02, 19.7], [1.5, 6.02, 20.6], [1.53, 1.08, 20.52], [0.05, 3.63, 21.81], [6.14, 10.5, 7.2], [4.6, 8.13, 8.42], [4.6, 12.87, 8.42], [3.07, 13.99, 9.09], [3.06, 7.0, 9.1], [4.6, 5.96, 10.04], [4.6, 1.03, 10.04], [4.6, 10.5, 9.97], [3.06, 8.12, 10.95], [3.07, 12.87, 10.95], [3.07, 3.5, 10.57], [4.6, 0.02, 11.81], [4.6, 6.98, 11.81], [6.13, 5.87, 12.68], [6.13, 1.13, 12.68], [6.13, 10.5, 12.63], [4.6, 8.12, 13.53], [4.6, 12.88, 13.53], [4.6, 3.5, 13.53], [3.06, 0.0, 14.42], [3.06, 7.0, 14.42], [4.6, 5.88, 15.3], [4.6, 1.12, 15.3], [4.6, 10.5, 15.3], [3.06, 8.12, 16.18], [3.06, 12.88, 16.18], [3.06, 3.5, 16.21], [4.6, 0.01, 17.04], [4.6, 6.99, 17.04], [6.14, 5.86, 17.9], [6.15, 1.14, 17.91], [6.02, 10.5, 17.95], [4.59, 8.04, 18.8], [4.6, 12.97, 18.79], [4.6, 3.49, 18.88], [3.08, 13.99, 19.76], [3.05, 7.02, 19.76], [4.6, 5.93, 20.45], [4.64, 1.03, 20.52], [3.11, 3.53, 21.61], [0.01, 10.5, 7.2], [7.66, 8.13, 8.42], [7.67, 12.87, 8.42], [6.13, 13.99, 9.09], [6.13, 7.0, 9.1], [7.66, 5.96, 10.04], [7.66, 1.03, 10.04], [7.66, 10.5, 9.97], [6.13, 8.12, 10.95], [6.13, 12.87, 10.95], [6.13, 3.5, 10.57], [7.66, 0.02, 11.81], [7.66, 6.98, 11.81], [0.0, 5.87, 12.68], [9.19, 1.13, 12.68], [0.0, 10.5, 12.63], [7.66, 8.12, 13.53], [7.66, 12.88, 13.53], [7.66, 3.5, 13.53], [6.13, 0.0, 14.42], [6.13, 7.0, 14.42], [7.66, 5.88, 15.3], [7.66, 1.12, 15.3], [7.66, 10.5, 15.3], [6.13, 8.11, 16.18], [6.14, 12.88, 16.18], [6.13, 3.5, 16.19], [7.67, 13.99, 17.06], [7.67, 7.0, 17.05], [9.19, 5.88, 17.94], [0.0, 1.13, 17.92], [0.12, 10.5, 18.11], [7.66, 8.08, 18.84], [7.66, 12.92, 18.84], [7.72, 3.5, 18.89], [6.15, 0.02, 19.64], [6.14, 6.98, 19.63], [7.66, 6.09, 20.74], [7.72, 0.92, 20.69], [6.28, 3.49, 21.44], [6.78, 10.2, 35.99], [7.97, 13.7, 36.0], [0.14, 10.2, 35.01], [5.42, 13.7, 35.01], [7.38, 1.45, 33.77], [7.38, 11.96, 33.77], [5.17, 10.2, 33.09], [0.4, 13.7, 33.09], [8.23, 10.2, 31.6], [6.54, 13.7, 31.6], [1.9, 10.2, 31.51], [3.66, 13.7, 31.51], [4.94, 10.2, 30.17], [0.63, 13.7, 30.17], [2.78, 1.45, 29.32], [2.78, 11.95, 29.32], [0.63, 10.2, 28.48], [4.94, 13.7, 28.47], [3.55, 10.2, 27.14], [1.92, 13.7, 27.16], [6.45, 10.22, 26.95], [8.22, 13.72, 26.7], [0.18, 10.12, 25.31], [5.07, 13.71, 25.58], [7.31, 1.32, 24.64], [7.19, 11.87, 24.73], [5.41, 10.24, 23.47], [0.09, 11.69, 22.86], [7.34, 10.46, 20.5], [6.08, 13.74, 22.66], [6.78, 3.2, 35.99], [7.97, 6.7, 36.0], [0.14, 3.2, 35.01], [5.42, 6.7, 35.01], [7.38, 8.45, 33.77], [7.38, 4.96, 33.77], [5.17, 3.2, 33.09], [0.4, 6.7, 33.09], [8.23, 3.2, 31.6], [6.54, 6.7, 31.6], [1.9, 3.2, 31.51], [3.66, 6.7, 31.51], [4.94, 3.2, 30.17], [0.63, 6.7, 30.17], [2.78, 8.45, 29.32], [2.78, 4.95, 29.32], [0.63, 3.2, 28.48], [4.94, 6.7, 28.47], [3.45, 3.2, 27.17], [1.84, 6.7, 27.18], [6.59, 3.27, 26.78], [8.09, 6.76, 26.84], [0.08, 3.44, 24.78], [4.94, 6.81, 25.66], [7.11, 8.45, 24.73], [7.16, 5.32, 24.65], [5.22, 3.25, 24.03], [9.13, 6.88, 23.15], [0.38, 0.63, 22.97], [5.76, 6.85, 22.73]], "relaxed_positions_A": [[3.07, 10.5, 7.2], [1.53, 8.13, 8.42], [1.54, 12.87, 8.42], [0.0, 13.99, 9.09], [9.19, 7.0, 9.1], [1.53, 5.96, 10.04], [1.53, 1.03, 10.04], [1.53, 10.5, 9.97], [9.19, 8.12, 10.95], [0.0, 12.87, 10.95], [0.0, 3.5, 10.57], [1.53, 0.02, 11.81], [1.53, 6.98, 11.81], [3.07, 5.87, 12.68], [3.06, 1.13, 12.68], [3.06, 10.5, 12.63], [1.53, 8.12, 13.53], [1.53, 12.88, 13.53], [1.53, 3.5, 13.53], [0.0, 0.0, 14.42], [0.0, 7.0, 14.42], [1.53, 5.88, 15.3], [1.53, 1.12, 15.3], [1.53, 10.5, 15.3], [9.19, 8.13, 16.18], [9.19, 12.87, 16.17], [-0.0, 3.5, 16.2], [1.53, 0.01, 17.04], [1.52, 6.99, 17.05], [3.06, 5.86, 17.93], [3.07, 1.14, 17.91], [3.05, 10.49, 18.24], [1.55, 8.03, 18.8], [1.56, 12.96, 18.8], [1.53, 3.52, 18.92], [0.02, 13.96, 19.66], [9.19, 7.04, 19.7], [1.48, 5.98, 20.6], [1.56, 1.08, 20.5], [0.05, 3.64, 21.88], [6.14, 10.5, 7.2], [4.6, 8.13, 8.42], [4.6, 12.87, 8.42], [3.07, 13.99, 9.09], [3.06, 7.0, 9.1], [4.6, 5.96, 10.04], [4.6, 1.03, 10.04], [4.6, 10.5, 9.97], [3.06, 8.12, 10.95], [3.07, 12.87, 10.95], [3.07, 3.5, 10.57], [4.6, 0.02, 11.81], [4.6, 6.98, 11.81], [6.13, 5.87, 12.68], [6.13, 1.13, 12.68], [6.13, 10.5, 12.63], [4.6, 8.12, 13.53], [4.6, 12.88, 13.53], [4.6, 3.5, 13.53], [3.06, 0.0, 14.42], [3.06, 7.0, 14.42], [4.6, 5.88, 15.3], [4.6, 1.12, 15.3], [4.6, 10.5, 15.3], [3.06, 8.12, 16.17], [3.06, 12.87, 16.16], [3.05, 3.5, 16.2], [4.6, 0.01, 17.05], [4.6, 6.99, 17.06], [6.14, 5.86, 17.93], [6.14, 1.14, 17.91], [6.01, 10.49, 17.94], [4.58, 8.06, 18.81], [4.59, 12.94, 18.79], [4.59, 3.48, 18.85], [3.08, 13.99, 19.74], [3.04, 7.0, 19.76], [4.58, 5.91, 20.45], [4.64, 1.05, 20.51], [3.11, 3.5, 21.61], [0.01, 10.5, 7.2], [7.66, 8.13, 8.42], [7.67, 12.87, 8.42], [6.13, 13.99, 9.09], [6.13, 7.0, 9.1], [7.66, 5.96, 10.04], [7.66, 1.03, 10.04], [7.66, 10.5, 9.97], [6.13, 8.12, 10.95], [6.13, 12.87, 10.95], [6.13, 3.5, 10.57], [7.66, 0.02, 11.81], [7.66, 6.98, 11.81], [0.0, 5.87, 12.68], [9.19, 1.13, 12.68], [0.0, 10.5, 12.63], [7.66, 8.12, 13.53], [7.66, 12.88, 13.53], [7.66, 3.5, 13.53], [6.13, 0.0, 14.42], [6.13, 7.0, 14.42], [7.66, 5.88, 15.3], [7.66, 1.12, 15.3], [7.66, 10.5, 15.3], [6.13, 8.11, 16.17], [6.14, 12.88, 16.17], [6.14, 3.5, 16.19], [7.67, 14.0, 17.06], [7.66, 6.99, 17.07], [9.18, 5.87, 17.94], [0.01, 1.14, 17.93], [0.09, 10.5, 18.09], [7.65, 8.1, 18.83], [7.66, 12.9, 18.81], [7.72, 3.5, 18.91], [6.14, -0.02, 19.63], [6.13, 7.01, 19.65], [7.67, 6.07, 20.75], [7.7, 0.92, 20.67], [6.24, 3.46, 21.44], [6.76, 10.23, 36.02], [7.94, 13.72, 36.03], [0.11, 10.22, 35.04], [5.4, 13.73, 35.03], [7.36, 1.48, 33.8], [7.36, 11.98, 33.8], [5.15, 10.22, 33.12], [0.37, 13.73, 33.12], [8.2, 10.22, 31.63], [6.52, 13.73, 31.63], [1.88, 10.22, 31.54], [3.64, 13.72, 31.54], [4.91, 10.22, 30.2], [0.61, 13.72, 30.2], [2.76, 1.47, 29.35], [2.76, 11.97, 29.35], [0.61, 10.23, 28.51], [4.91, 13.72, 28.5], [3.57, 10.23, 27.19], [1.89, 13.73, 27.19], [6.47, 10.21, 26.89], [8.17, 13.74, 26.74], [0.17, 10.14, 25.34], [5.07, 13.71, 25.62], [7.26, 1.4, 24.69], [7.21, 11.94, 24.73], [5.4, 10.25, 23.54], [0.11, 11.67, 22.84], [7.35, 10.5, 20.5], [6.09, 13.8, 22.66], [6.76, 3.23, 36.02], [7.94, 6.73, 36.03], [0.11, 3.22, 35.04], [5.4, 6.73, 35.03], [7.36, 8.48, 33.8], [7.36, 4.98, 33.8], [5.15, 3.22, 33.12], [0.37, 6.73, 33.12], [8.2, 3.22, 31.63], [6.52, 6.73, 31.63], [1.88, 3.22, 31.54], [3.64, 6.72, 31.54], [4.91, 3.22, 30.2], [0.61, 6.72, 30.2], [2.76, 8.47, 29.35], [2.76, 4.97, 29.35], [0.61, 3.23, 28.51], [4.91, 6.72, 28.5], [3.56, 3.23, 27.23], [1.82, 6.73, 27.21], [6.58, 3.27, 26.85], [8.08, 6.76, 26.83], [0.12, 3.41, 24.99], [4.97, 6.8, 25.67], [7.14, 8.41, 24.69], [7.16, 5.23, 24.66], [5.16, 3.25, 24.06], [9.2, 6.82, 23.14], [0.34, 0.72, 22.92], [5.8, 6.78, 22.72]], "largest_force_eV_per_A": 0.035}, "notes_on_the_results": {"warnings": ["The joined cell has rearranged, moving an atom of Te in NbTe₄ by 2.9 Å, and another search could end elsewhere.", "The crystals have begun to react or mix, and the values include that. These atoms have lost at least half of their shortest bonds to their own crystal, and are bonded to the other: 1 Te of NbTe₄ (from Nb to In)."]}, "run_times": ["structure search with the learned potential PET-MAD and D3 (180 atoms): 294 s on 16 vCPUs (Intel Xeon).", "r²SCAN+rVV10 relaxation of a slab in our DFT code, 3 runs (60 to 180 atoms): 110 to 875 s each on 16 vCPUs (AMD EPYC).", "r²SCAN+rVV10 single point of a slab in our DFT code, 3 runs (60 to 180 atoms): 64 to 461 s each on 16 vCPUs (AMD EPYC)."]}